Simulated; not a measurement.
{"material": "monolayer InSe on ZrTe₂", "family": "contacts to monolayer semiconductors", "design": {"channel": "InSe", "contact": "ZrTe2", "face": null}, "system": "monolayer InSe on ZrTe₂", "channel": "InSe", "contact": "ZrTe₂", "contact_structure": "1T", "contact_face": "(0001)", "method": "One unstrained sheet on a slab of the contact, relaxed in r²SCAN+rVV10 by our DFT code, with 0.1 eV of Gaussian smearing, from a structure that the learned potential PET-MAD had chosen and relaxed. The free sheet's HSE06 band edges, with spin–orbit shifts from r²SCAN in VASP, are placed by the electrostatic potential at the sheet's innermost atoms. The values are the cells' weighted mean.", "check_against_measurements": {"summary": "Against published spectra of 18 monolayers on clean conductors (such as those of Bruix et al.), hole barriers were 0.20 eV off (root mean square, and 0.64 at worst), and the change from one channel to another 0.13 eV off, while three monolayer transistors' electron barriers (Xing et al. and Liu et al.) were 0.16 to 0.63 eV under the calculated ones. The change from one contact to another is much less sure: in those spectra it was 0.23 eV off, no better than predicting no change (0.20), and in devices, mostly of thicker flakes that were calculated as one sheet, it was 0.34 eV off against 0.42, a gain that rests on one laboratory's series, with only 5 of 14 large calculated changes measured at half their size or more. One more measured contact gave no result, as its relaxation didn't settle. A later comparison, with one spectrum each of MoSSe, WSSe, PtTe₂, phosphorene, arsenene and PbI₂ (such as that of Sakano et al.), was worse: their hole barriers were 0.38 eV off (0.73 for phosphorene), and a change of channel 0.41 eV, against 0.73 for predicting none. Beyond those, only the dichalcogenides of Mo and W, PtSe₂, InSe and GaSe were compared. The other properties, the metallic compounds and most of the other contacts weren't.", "properties": {"electron barrier": {"bar": "missed, with an error of 0.23 eV in a change of contact in spectra, against 0.20 for predicting no change, though it met the bar in devices and, over all the spectra, for a change of channel", "least_change_taken_as_resolved": "0.45 eV"}, "hole barrier": {"bar": "missed, with an error of 0.23 eV in a change of contact in spectra, against 0.20 for predicting no change, though it met the bar in devices and, over all the spectra, for a change of channel", "least_change_taken_as_resolved": "0.45 eV"}}, "failed": {"a barrier's change between two contacts, against spectra": "an error in a change of 0.23 eV, against a bar of 0.40 and 0.20 for predicting no change, though it beat that against devices"}}, "limits": "This is an ideal, clean and static contact to an undoped sheet, unlike a metal that is evaporated straight onto one. The free sheet's edges are moved rigidly, which leaves out the contact's screening of the gap and the mixing of their states. Barriers read from transistors can be far lower. Only pure Fe, Co and Ni have spin, and no charge density wave is looked for, though a contact's free top layer can relax into one. The sheet can shift one thin slab's work function by up to about 0.3 eV.", "definitions": "The electron barrier is the sheet's conduction edge less the Fermi level, and the hole barrier the Fermi level less its valence edge. The spacing is between the two facing planes of atoms. The work of separation parts the two without letting either relax.", "free_sheet": {"structure": "GaSe type", "lattice_A": [4.007, 4.007], "ionisation_energy_eV": 6.473, "electron_affinity_eV": 4.061}, "values": {"electron_barrier_eV": 0.959, "hole_barrier_eV": 1.453, "work_function_of_slab_underside_eV": 5.051, "vacuum_level_change_on_adding_sheet_eV": -0.016, "rigid_work_of_separation_J_per_m2": 0.279, "spacing_between_outer_planes_A": 3.222}, "cells": [{"contact_thickness": "2 layers", "contact_strains": [0.004, 0.004], "area_A2": 13.91, "weight": 1, "values": {"electron_barrier_eV": 0.959, "hole_barrier_eV": 1.453, "work_function_of_slab_underside_eV": 5.051, "vacuum_level_change_on_adding_sheet_eV": -0.016, "rigid_work_of_separation_J_per_m2": 0.279, "spacing_between_outer_planes_A": 3.222}, "largest_force_eV_per_A": 0.006, "structure_from_learned_potential": {"cell_A": [[4.007, 0.0, 0.0], [-2.004, 3.47, 0.0], [0.0, 0.0, 33.055]], "symbols": ["In", "In", "Se", "Se", "Te", "Zr", "Te", "Te", "Zr", "Te"], "positions_A": [[2.006, 3.5, 24.766], [2.013, 3.495, 21.966], [2.006, 5.814, 26.055], [2.012, 5.809, 20.69], [0.007, 0.01, 17.445], [2.009, 1.153, 15.682], [0.009, 2.32, 13.919], [0.0, 0.0, 10.521], [2.004, 1.157, 8.762], [0.0, 2.314, 7.0]]}, "structure_after_dft": {"cell_A": [[4.007, 0.0, 0.0], [-2.004, 3.47, 0.0], [0.0, 0.0, 33.055]], "symbols": ["In", "In", "Se", "Se", "Te", "Zr", "Te", "Te", "Zr", "Te"], "positions_A": [[2.009, 3.491, 24.691], [2.009, 3.49, 21.906], [2.009, 5.805, 25.965], [2.009, 5.803, 20.629], [0.004, 0.009, 17.407], [2.007, 1.166, 15.642], [0.003, 2.322, 13.878], [0.0, 0.0, 10.661], [2.004, 1.157, 8.9], [0.0, 2.314, 7.132]]}}], "run_times": ["starting structure from the learned potential PET-MAD (10 atoms): 23 s on 16 vCPUs (AMD EPYC).", "r²SCAN+rVV10 relaxation in our DFT code (10 atoms): 67 s on 16 vCPUs (Intel Xeon).", "r²SCAN+rVV10 single point in our DFT code (10 atoms): 32 s on 16 vCPUs (Intel Xeon).", "r²SCAN+rVV10 single points on the whole and its two parts in our DFT code (10 atoms): 57 s on 16 vCPUs (AMD EPYC)."]}